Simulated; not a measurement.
{"formula": "Sc3CoGa", "space_group": "Fmmm", "property": "a calculation that gave no result", "of": {"calculation": "the spins' linear response", "settings": {"transition": "Néel", "functional": "r2SCAN"}}, "method": {"name": "the spins' linear response, for the crystal as relaxed in r²SCAN", "program": "dft"}, "notes": ["The remaining notes are on the crystal's structure and ground state.", "r²SCAN puts the magnetic metals Cr, Fe and Co too low in energy beside many of their compounds, so one that has been made can seem unstable, most of all where that element is among its competing phases.", "r²SCAN can give a metal moments that are too large, or that the real one lacks, and can choose the wrong order."], "structure": {"cell": {"a": 5.976, "b": 8.54, "c": 14.766}, "sites": [["Sc", "8i", 0, 0, 0.1985], ["Sc", "16m", 0, 0.1902, 0.3941], ["Co", "8f", 0.25, 0.25, 0.25], ["Ga", "8g", 0.1994, 0, 0]], "relaxed_in": "r²SCAN", "starting_structure": "a calculated one from the Alexandria database"}, "ground_state": {"method": "r²SCAN", "program": "dft", "energy_above_hull_meV_per_atom": 127, "magnetic_order": "antiferromagnetic"}, "notes_on_the_results": {"notes": ["The calculation in r²SCAN gave no ordering temperature. The response couldn't be completed, as happens where a moment dies on the finer mesh or the state is unstable, so there are no values.", "The remaining notes are on the crystal's structure and ground state.", "The crystal's relaxation began in space group C2/m with 10 atoms in the primitive cell, and ended within 0.03 Å of the higher symmetry of space group Fmmm."]}, "run_times": {"this_calculation": ["r²SCAN single point (20 atoms, 50 k-points, spin-polarised, light settings): 21 s on 16 vCPUs (Intel Xeon).", "r²SCAN single point with exchange couplings, stopped by an error (20 atoms, 288 k-points, spin-polarised): 9.7 min on 32 vCPUs (Intel Xeon).", "Together these used 5.2 vCPU-hours."]}}